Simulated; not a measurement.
{"formula": "BaMgTe2", "space_group": "Pnma", "property": "point defect", "of": {"defect": "K on Ba's site"}, "method": {"name": "r²SCAN+rVV10 supercell at one k-point, searched from several starting structures in PBEsol, corrected for its size, and set against HSE06's band edges", "program": "VASP 6.6.1, with our DFT code for the band edges and the permittivity, and pydefect 0.10.1 for the correction", "known_error": "Twenty-four acceptors' levels were 0.26 eV from measured ones on average, and mostly too deep, and localised holes were up to 0.8 eV too deep; formation energies were 0.5 eV off for Schottky and Frenkel pairs, nearly all in halides, and a like calculation of neutral oxygen vacancies was 0.8 eV off."}, "notes": ["Charges from +1 to −1 were calculated, in a supercell of 64 atoms whose images lie 12.2 Å apart. There, at one mean-value k-point, away from Γ, VASP relaxed ten defect structures with PBEsol, and then, with r²SCAN+rVV10, the best at each charge that the defect held. A relaxation stops, often at its first step in the second functional, once it is predicted to gain under 4 meV more in the first or 8 meV in the second, and that gain is counted. One that runs out of steps may have up to 50 meV left. The size correction (after Kumagai and Oba) uses a static permittivity of 11 to 25 by axis.", "Only the nearest neighbours are listed, so longer bonds may be left out.", "The remaining notes are on the crystal's structure and ground state.", "The gap in r²SCAN+rVV10 is typically 20 to 30% too narrow, by our tests.", "With spin–orbit coupling a gap in r²SCAN+rVV10 is usually too narrow, so it needn't be nearer the real one than the gap without."], "caution": "Some of these results are doubtful; see the notes after them.", "structure": {"cell": {"a": 8.009, "b": 4.632, "c": 14.987}, "sites": [["Ba", "4c", 0.1248, 0.25, 0.1408], ["Mg", "4c", 0.4112, 0.25, 0.8927], ["Te", "4c", 0.1259, 0.25, 0.7535], ["Te", "4c", 0.2201, 0.25, 0.4765]], "relaxed_in": "r²SCAN+rVV10", "starting_structure": "a calculated one from the Alexandria database"}, "values": {"host_band_gap_eV": 1.95, "stable_charges": [0, -1], "further_charges_may_be_stable": true, "transition_levels": [{"charges": "0/-1", "above_valence_band_eV": 0.5, "below_conduction_band_eV": 1.45}], "formation_energy_with_fermi_level_at_valence_band_top_eV": {"0": 0.14, "-1": 0.64}, "formation_energy_with_fermi_level_in_mid_gap_eV": -0.33, "growth_for_these_energies": {"favours_the_defect": "most", "chemical_potentials_from_elements_at_0_K_eV": {"K": -2.04, "Ba": -4.16}, "in_equilibrium_with": ["the phases into which the crystal would decompose, in its place", "solid MgTe from the Materials Project", "solid Ba₂MgTe₃ from Alexandria", "solid MgTe₂ from the Materials Project", "solid K₂Mg₃Te₄ (structure by analogy)"]}, "unpaired_electrons": {"0": 1, "-1": 0}}, "ground_state": {"method": "r²SCAN+rVV10", "program": "our DFT code", "energy_above_hull_meV_per_atom": 37, "magnetic_order": "none"}, "notes_on_the_results": {"notes": ["Aligned by the mean electrostatic potential, HSE06's valence-band top lies 0.27 eV below r²SCAN+rVV10's, and its conduction-band bottom 0.14 eV above r²SCAN+rVV10's, whose gap is 1.55 eV with the supercell's settings. These values leave out spin–orbit coupling, which narrows the ground state's gap by 0.12 eV. Unless it is said below, a deep level stays put while those edges move, so its depth changes by that edge's shift.", "At the level (0/−1) the hole is localised on a pair of Te that were 4.00 Å apart, though it is at the point of spreading. Its energy is taken from the orbital that it empties, in the distorted cell with that orbital filled, since r²SCAN would spread it out, and moves with the valence-band top from r²SCAN to HSE06. In our tests holes that spread this far over their neighbours came out 0.2 to 0.3 eV too deep in a cell of the usual size. It isn't known whether the defect can turn positive, since no starting structure put a second hole into the first one's distortion.", "At a charge of −1, it has 7 Te at 3.46 to 3.73 Å, where Ba had 7 Te at 3.45 to 3.69 Å. At a charge of 0 the defect has the localised hole. It is shared by two Te, which close from 4.00 to 3.83 Å and hold 34% and 23% of its orbital.", "These energies put the crystal 37 meV per atom above its competing phases of other formulas, so it is taken as level with them, which narrows the chemical potentials' range or fixes them.", "The following capture's numbers are only for information, and aren't settled, since the carrier is loosely trapped, and in GaN such a one's emission came out 0.8 eV too low. At a charge of 0 the defect can capture an electron from the conduction-band bottom, which frees 1.45 eV. The atoms then move, by 5.1 amu^½ Å in mass-weighted distance, and give 0.66 eV to phonons, so the emission peaks at 0.79 eV. Of that relaxation, 0.16 eV is the correction for the cell's size, mostly for the ions' polarisation beyond it. The motion and its forces are only those within the cell. By the forces that set off that motion, the phonons' mean energy is 19 meV, and so the Huang–Rhys factor is 35. That makes the band 0.26 eV wide at half its height in the cold, and 0.45 eV at 300 K. The two states' parabolas cross 0.23 eV up, which is the classical barrier to capture without light. Any error in HSE06's gap passes into these energies.", "These further numbers aren't settled. A state at a charge of +1 isn't counted, since this method can't put a further, loosely held hole on the same footing as the trapped first one. If it is counted, then by r²SCAN+rVV10's own states, at +1, 0 and −1, without the trapped one, (+1/−1) lies 0.32 eV above the valence-band top.", "By this method a hole also traps itself in the perfect crystal, by 0.23 eV, so no more than the rest of its depth binds it to the defect.", "With the Fermi level less than 1.31 eV below the conduction-band bottom its energy is below zero, so it would form until it had pushed the Fermi level back."]}, "run_times": {"this_property": ["Our DFT code, r²SCAN single point, 2 runs (16 atoms): 25 s (24 k-points) and 34 s (72 k-points) on 4 vCPUs (Intel Xeon).", "Our DFT code, r²SCAN single point with band energies (16 atoms, 24 k-points, bands at 86 k-points): 40 s on 4 vCPUs (Intel Xeon 6975P-C).", "Our DFT code, r²SCAN single point with band energies (16 atoms, 24 k-points, bands at 7 k-points): 5 s on 16 vCPUs (AMD EPYC).", "Our DFT code, HSE06 single point (16 atoms, 30 k-points): 90 s on 32 vCPUs (AMD EPYC).", "Our DFT code, r²SCAN single point with band energies (16 atoms, 32 k-points, bands at 4 k-points): 21 s on 4 vCPUs (AMD EPYC).", "Our DFT code, r²SCAN DFPT Γ-point phonons, permittivity and Born charges with their ground state (16 atoms, 30 k-points, further k-points of its own for the field's response): 86 s on 16 vCPUs (AMD EPYC).", "pydefect, finite-size charge corrections, 16 runs: 2 to 3 s each on 4 vCPUs, summing to 44 s.", "Its runs, timed or not, include those on the perfect crystal, and any on an element, but not those behind its hull of competing phases."]}}